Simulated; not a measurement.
{"formula": "TiPdSn", "space_group": "P6_3/mmc", "property": "relaxed structure and formation energy", "method": {"name": "r²SCAN", "program": "dft", "known_error": "On alloys and other crystals with few anions or none in our tests, it missed measured formation enthalpies by 0.05 eV per atom and volumes by 1.5% on average. Its competing phases and elements may have used any of our builds. Put on one zero, their energies agreed within 0.13 meV per atom in nine of ten, but about one magnetic run in fifty ended in another state."}, "notes": ["A learned potential took the relaxation's first steps, and DFT finished it. No distortion of lower symmetry was looked for, except any that an order of spins or orbitals brings, so the crystal may be unstable against one.", "The values with spin–orbit coupling rest on a further run, with no atom moved and the spins started along c. All the others leave it out.", "The hull is built from a list of measured and predicted phases of these elements, in the same method. Most of those were relaxed by a learned potential and then loosely by DFT, which in a few left the potential's cell as it was.", "In our tests the cohesive energies of 22 transition metals missed by 0.4 eV per atom on average, and a compound carries its elements' errors in proportion.", "The states at the Fermi level are averaged over about 0.1 eV.", "The formation energy is relative to ω-Ti (lower in r²SCAN than its usual form), fcc Pd (ferromagnetic in r²SCAN, unlike the real metal; the moments lower that metal by about 10 meV per Pd atom) and grey Sn.", "r²SCAN puts grey tin, the reference for Sn, about 0.1 eV per atom too far below white tin, the metal (against the real difference in Mehl et al., arXiv:2010.07168). So a metal's formation energy can be about 0.1 eV too high for each Sn atom, as our fit to measured intermetallics also finds, with a wide scatter. That changes its energy above the hull only where elemental Sn is a competing phase.", "A non-collinear magnetic order, of which none was calculated, may be lower.", "r²SCAN can give a metal moments that are too large, or that the real one lacks, and can choose the wrong order."], "caution": "Some of these results are doubtful; see the notes after them.", "values": {"formation_energy_eV_per_atom": -0.542, "energy_above_hull_meV_per_atom": 92, "cohesive_energy_eV_per_atom": 4.56, "band_gap_eV": 0.0, "states_at_fermi_level_per_eV_per_atom": 0.56, "unenhanced_sommerfeld_coefficient_mJ_per_K2_per_mol_of_atoms": 1.32, "density_g_per_cm3": 8.53, "volume_Å3_per_atom": 17.71, "magnetic_order": "antiferromagnetic", "kind_of_order_is_decided_in_this_method": true, "net_moment_μB_per_formula_unit": 0.0, "formation_energy_with_spin_orbit_eV_per_atom": -0.539, "band_gap_with_spin_orbit_eV": 0.0, "states_at_fermi_level_with_spin_orbit_per_eV_per_atom": 0.56, "dimensions_of_bonding": 3, "is_polar": false, "nearest_neighbours_Å": {"Pd–Sn": 2.64, "Ti–Ti": 2.93}, "neighbours": {"Ti": "2 Ti at 2.93 Å, 6 Sn at 3.02 Å and 6 Pd at 3.02 Å", "Pd": "5 Sn (3 at 2.64 and 2 at 2.93 Å) and 6 Ti at 3.02 Å", "Sn": "5 Pd (3 at 2.64 and 2 at 2.93 Å) and 6 Ti at 3.02 Å"}, "shortest_distances_of_other_pairs_Å": {"Pd–Pd": 3.95, "Sn–Sn": 3.95}, "lowest_mixture_of_other_formulas": [{"formula": "Pd2TiSn", "space_group": "Fm-3m", "share_of_atoms": 0.606, "formation_energy_eV_per_atom": -0.607, "structure_is_from": "the Materials Project"}, {"formula": "Ti6Sn5", "space_group": "P6_3/mmc", "share_of_atoms": 0.333, "formation_energy_eV_per_atom": -0.397, "structure_is_from": "the Materials Project"}, {"formula": "PdSn", "space_group": "Pnma", "share_of_atoms": 0.061, "formation_energy_eV_per_atom": -0.503, "structure_is_from": "the Materials Project"}], "energy_above_that_mixture_meV_per_atom": -12}, "structure": {"cell": {"a": 4.572, "c": 5.87}, "sites": [["Ti", "2a", 0, 0, 0], ["Pd", "2c", "1/3", "2/3", 0.25], ["Sn", "2d", "1/3", "2/3", 0.75]], "relaxed_in": "r²SCAN", "before_relaxation": {"source": "a calculated one from the Alexandria database", "space_group": "P6_3/mmc", "cell": {"a": 4.603, "c": 5.817}, "sites": [["Ti", "2a", 0, 0, 0], ["Pd", "2c", "1/3", "2/3", 0.25], ["Sn", "2d", "1/3", "2/3", 0.75]]}}, "notes_on_the_results": {"notes": ["The crystal lies 92 meV per atom above another structure of this formula, one from the Materials Project in space group F-43m. That structure has a formation energy of −0.635 eV per atom and 19.6 Å³ per atom, and is listed with 3 atoms in its primitive cell. On its own mesh of k-points, that structure's gap is 0.6 eV in r²SCAN (a full calculation, which looks between those k-points, may find it up to 1 eV narrower, or closed).", "In its magnetic order, a distortion strains the crystal by up to 0.6% and shifts atoms by up to 0.01 Å, which is averaged out in the structure that is given."]}, "run_times": {"relaxation_and_ground_state": ["The learned potential PET-MAD, first guess at the structure, which DFT may not use (6 atoms): 12 s on 4 vCPUs (AMD EPYC).", "r²SCAN single point, 11 runs: from 7 s (6 atoms, 384 k-points, light settings) to 1.9 min (12 atoms, 192 k-points, spin-polarised, light settings) on 4 vCPUs (Intel Xeon), summing to 6.8 min.", "r²SCAN single point, 2 runs (12 atoms, 648 k-points, spin-polarised): 41 to 53 s each on 16 vCPUs (Intel Xeon).", "r²SCAN relaxation, 7 runs (spin-polarised): from 7 s (6 atoms, 448 k-points, 5 steps) to 70 s (12 atoms, 648 k-points, 5 steps) on 16 vCPUs (Intel Xeon), summing to 3.6 min.", "r²SCAN single point with band energies (12 atoms, 648 k-points, bands at 180 k-points, spin-polarised): 97 s on 16 vCPUs (Intel Xeon).", "r²SCAN single point with density of states (12 atoms, 108 k-points, 864-point k-mesh for the density of states, spin-polarised): 18 s on 16 vCPUs (Intel Xeon).", "r²SCAN+SOC single point with density of states (12 atoms, 108 k-points, 864-point k-mesh for the density of states): 62 s on 16 vCPUs (Intel Xeon).", "Together these used 2.6 vCPU-hours."]}}